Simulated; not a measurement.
{"what": "the Ti 2p and O 1s XPS lines at a defect", "defect": "Ti in place of Ga", "passivant": "H", "place": "3.0 Å into the amorphous InGa₃Zn₂O₈ from interface 1, amorphous InGa₃Zn₂O₈ under amorphous HfO₂", "stack": "amorphous HfO₂ on amorphous InGa₃Zn₂O₈", "series": ["XPS lines: H beside an impurity on one Ga site of amorphous InGa₃Zn₂O₈ (at Ga12) in a stack of amorphous HfO₂ on amorphous InGa₃Zn₂O₈, by the impurity"], "model": "The clean cell has 260 atoms and is 11.0 × 11.0 Å in the plane. It repeats 14 Å of amorphous InGa₃Zn₂O₈ and 12 Å of amorphous HfO₂, with no vacuum. The periodic stack has 14 Å of amorphous InGa₃Zn₂O₈ and 12 Å of amorphous HfO₂, with two abrupt interfaces and no hydrogen. Both glasses were melted and quenched together, with walls to keep their cations from mixing, on the learned potential NEP89, and then annealed on the learned potential PET-MAD, while a restraint kept the layers from polarising along the normal. This one was chosen from 8 that r²SCAN relaxed, by their energies, gaps, built-in fields and odd coordinations. It was quenched as InGaZnO₄, and Ga then replaced half of the In, evenly in depth and on the sites with fewer neighbours. r²SCAN aged it by keeping whichever of 601 local disturbances lowered it, and relaxed its atoms and its period at a fixed area. The glass rearranged on that replacement, with atoms moving by up to 2.3 Å, so a site may have other neighbours than in the InGaZnO₄ stack. It is one model of many possible local structures.", "method": "XPS binding energies by ΔSCF in VASP 6.6.1, with plane waves to 420 eV and PAW potentials, in the screened hybrid HSE06, the meta-GGA r²SCAN and the GGA PBEsol, each self-consistent. A binding energy is the total energy with one core electron taken from one atom, less the ground state's, with the atoms held. The valence electrons relax about the hole. The hole is spherical and has no spin, and the other core electrons are frozen, so there are no multiplets, spin–orbit splittings, satellites or widths. The structures were relaxed beforehand in our DFT code's HSE06. The runs have the one k-point (¼, ¼, ¼). The electron leaves the cell, and the hole's periodic images are removed by this study's own solution of Komsa and Pasquarello's model, with the layers' calculated optical permittivities. That leaves a lone hole at its nearest interface, with the thick layer on each side going on for ever, and with any layer of under 8.5 Å between them as it is. No layer has free carriers. The defect has the lowest form that a search found near its site, from starts that were built by rule or proposed by learned potentials. It's named as it was built, and its bonds show what it became. Only a few of the added and near atoms have a hole. Most near ones were picked for a bond to an added atom or for the largest change of their potential in our DFT code, so they aren't typical. Each charge has the spin that a search for lower electronic states found in our DFT code, and keeps it with the hole. Of the charges that stayed at the defect, those given are up to three that HSE06 has lowest as the Fermi level crosses the upper half of the gap of amorphous InGa₃Zn₂O₈, with the one at its top, and the neutral one of a bare O vacancy. None under −4 was tried, and those over +4 only for some impurities and added protons. The defect's own images are removed by that model too, with static permittivities, and its cell is lined up with the clean stack at the far atoms. The PAW files are Ga_d, H, Hf_sv_GW, In_d, O, Ti_sv and Zn. VASP's warning from BRMIX comes once, as a charged cell's run starts from neutral atoms' densities, and is harmless there. Where mixing didn't settle, a run went on by direct minimisation, and any error from FEXCP is that first try's.", "known_errors": "Against measurements, this study's HSE06 values (r²SCAN's at metals) were off on average by 0.32 eV (28.4%) in 55 shifts of atoms at interfaces or defects (with the right sign in 50 of the 51 of 0.3 eV or more), 0.33 eV (12.1%) in 16 shifts between layers (with the right sign in 16 of the 16 of 0.3 eV or more) and 0.42 eV (42% of a typical shift of 1 eV) in 38 lines counted from another element's or from a metal's Fermi level. Our marks are 25% with nine right signs in ten for each of the first two groups, and 0.5 eV for the third. By those, the first misses. Without GeO₂'s values, whose miss led us to change Ge's PAW file, the first group was 0.29 eV (26.6%) off, and the first misses. 49 more measured values have no calculated one. A measured peak's assignment to a bonding is itself often inferred, and some were measured on another shell, as Ga's and Ge's 3d. Of the shifts in the first two groups, O's 12 were 0.50 eV (32.1%) off. As a test of the frozen core, HSE06's shifts between gas molecules were set against all-electron ΔSCF in PySCF: Ti 2p was, in one shift, 0.29 eV (7%) too large; O 1s was, on average over 15 shifts, 0.02 eV (1%) off. In r²SCAN, a cell of twice the area moved six shifts in three clean stacks by up to 0.04 eV (4% of a shift of 1 eV), and a 4 × 4 mesh of k-points by up to 0.01. A shift between two layers includes this model's interface dipole. Its error can only be judged from the band offsets, which have the functional's own error too. Over this study's defects the size checks average 0.02, 0.03 and 0.07 eV at charges 0, ±1 and ±2 (about 9, 3 and 6% of the initial-state changes), though far-reaching forms have none. At ±3 and ±4, where few have one, the correction for the defect's images averages 0.4 eV (25%). No higher charge has one, so those are the least sure. ", "notes": ["With the defect in charge +2, 19 bonds beyond the defect's own atoms have formed or broken, so the changes include a rearrangement of the stack.", "A hole and its periodic images can pull an empty level under the filled ones, and the lowest state then has electrons in that level, which sudden photoemission need not put there. Where that happened or was likely, or the run didn't settle, the value is instead that of the state which direct minimisation reaches from the ground state's orbitals, with no empty bands, of which VASP warns. That is so in r²SCAN and PBEsol for Ti261 in charge +2."], "conventions": "A shift is positive where the binding energy is higher, and counts from a layer's mean line in the clean stack: O 1s from that of the amorphous InGa₃Zn₂O₈ and O 1s from that of the amorphous HfO₂. A mean line is that of the layer's regular inner atoms, with their mean initial state and the mean screening of up to three of them. A shift's initial-state part is that of the core's Kohn–Sham level in the ground state, and its final-state part is the rest, which comes from how the hole is screened. Where both layers have an element, each atom's shift counts from the layer in which it lies. No shift between the two layers is given, since this model's interface dipole is probably far from a real stack's. Each binding energy is calculated as a difference from the same line in a gas, and put on an absolute scale by the measured Ti 2p₃/₂ at 465.4 eV in TiCl₄ (as given in Kahk, Faraday Discuss., 236, 364, 2022) and O 1s at 539.9 eV in H₂O (as given in Huang, J. Chem. Theory Comput., 20, 7990, 2024). A shift uses no measured value. The valence edge of amorphous InGa₃Zn₂O₈ is its bulk's, at the layer's middle in the clean stack, in each functional's own bands, and a crystal's includes spin–orbit coupling. Its distance from this cell's last filled level is our DFT code's, with r²SCAN's for PBEsol. A measurement from the Fermi level is higher by that level's height over the edge. An IAO charge is an atom's charge in our DFT code's intrinsic atomic orbitals, in HSE06, without the hole. Atoms keep their numbers in the clean stack. A depth counts from the plane that divides two layers, which an interface's own atoms can lie on either side of. Interface 1 is amorphous InGa₃Zn₂O₈ under amorphous HfO₂. Interface 2 is amorphous InGa₃Zn₂O₈ over amorphous HfO₂. Added atoms follow the last. A change is an atom's binding energy with the defect, less its own in the clean stack. Places in Å count from the defect's centre, with z across the layers. In the model of the images the defect is three Gaussian charges of either sign, at that centre and 4 Å above and below it, which add up to its own and are fitted to the far atoms' levels.", "mean_lines_of_the_clean_stack": [{"line": "O 1s", "layer": "amorphous InGa₃Zn₂O₈", "inner_atoms": 45, "of_which_a_hole_counts_in_the_mean": 3, "shift_eV": "the zero", "O 1s binding energy from the valence edge of amorphous InGa₃Zn₂O₈, eV": {"HSE06": 528.02, "r²SCAN": 528.84, "PBEsol": 529.15}, "standard_deviation_of_their_initial_state_shifts_in_PBEsol_eV": 0.37, "slope_of_the_layer's_initial_state_shifts_along_z_in_PBEsol_eV_per_nm": 0.4, "part of the line that is screening by the other layers, in the continuum model, eV": -0.01}, {"line": "O 1s", "layer": "amorphous HfO₂", "inner_atoms": 43, "of_which_a_hole_counts_in_the_mean": 3, "shift_eV": "the zero", "standard_deviation_of_their_initial_state_shifts_in_PBEsol_eV": 0.21, "slope_of_the_layer's_initial_state_shifts_along_z_in_PBEsol_eV_per_nm": 0.06, "part of the line that is screening by the other layers, in the continuum model, eV": 0.01}], "the_same_atoms_in_the_clean_stack": [{"atom": "O218", "place": "3.0 Å into the amorphous InGa₃Zn₂O₈ from interface 1", "bonds_angstrom": {"Ga15": 1.912, "Ga20": 1.922, "Ga5": 1.952}, "bond_angles_degrees": [100, 125, 134], "iao_charge": -0.78, "O 1s shift, eV": {"HSE06": -0.17, "r²SCAN": -0.18, "PBEsol": -0.17}, "parts_of_PBEsol's_shift_eV": {"initial_state": -0.16, "final_state": -0.01}}, {"atom": "O112", "place": "4.4 Å into the amorphous InGa₃Zn₂O₈ from interface 1", "bonds_angstrom": {"Ga12": 1.903, "Ga8": 1.943, "Ga20": 2.034, "Zn42": 2.204}, "iao_charge": -0.83, "O 1s shift, eV": {"HSE06": 0.66, "r²SCAN": 0.64, "PBEsol": 0.61}, "parts_of_PBEsol's_shift_eV": {"initial_state": 0.67, "final_state": -0.06}}], "with_the_defect": [{"charge": "+2", "net_spin_moment_mu_B": 0, "Fermi levels at which our DFT code's HSE06 has it lowest of the charges that stayed at the defect, in eV over the valence edge of amorphous InGa₃Zn₂O₈ where that layer comes nearest, in a gap of 2.86 eV": [0.0, 2.86], "place": "2.7 Å into the amorphous InGa₃Zn₂O₈ from interface 1", "new_bonds_angstrom": {"Zn42–O69": 2.03, "Zn57–O117": 2.1, "Zn60–O213": 2.13, "O64–Hf173": 2.25, "O73–Hf164": 2.5, "O112–Ti261": 2.12, "O113–Ti261": 1.93, "Hf171–O255": 2.54, "Hf178–O242": 2.09, "O196–Ti261": 1.9, "O212–Ti261": 1.96, "O218–H262": 1.0, "O227–Ti261": 1.79, "O237–Ti261": 2.22}, "broken_bonds_angstrom": {"Ga2–O91": 2.76, "Ga2–O195": 3.13, "Ga8–O211": 2.77, "In23–O212": 2.78, "In39–O181": 2.71, "Zn42–O112": 3.88, "Zn43–O69": 3.18, "Zn57–O237": 2.75, "Zn60–O109": 2.72, "O89–Hf173": 3.0, "O113–Hf178": 3.04, "Hf172–O242": 3.32}, "atoms_with_a_hole": [{"atom": "Ti261", "which": "added", "place": "2.4 Å into the amorphous InGa₃Zn₂O₈ from interface 1", "bonds_angstrom": {"O227": 1.794, "O196": 1.902, "O113": 1.926, "O212": 1.961, "O112": 2.125, "O237": 2.217}, "iao_charge": 1.56, "Ti 2p₃/₂ binding energy from the valence edge of amorphous InGa₃Zn₂O₈, eV": {"HSE06": 455.71, "r²SCAN": 456.26, "PBEsol": 456.49}}, {"atom": "O218", "which": "bonded to the added H", "place": "3.2 Å into the amorphous InGa₃Zn₂O₈ from interface 1", "bonds_angstrom": {"H262": 1.003, "Ga5": 1.968, "Ga20": 2.176, "Ga15": 2.203}, "iao_charge": -0.7, "O 1s shift, eV": {"HSE06": 1.17, "r²SCAN": 1.17, "PBEsol": 1.05}, "parts_of_PBEsol's_shift_eV": {"initial_state": 0.71, "final_state": 0.34}, "change_eV": {"HSE06": 1.34, "r²SCAN": 1.34, "PBEsol": 1.21}, "parts_of_PBEsol's_change_eV": {"initial_state": 0.87, "final_state": 0.34}}, {"atom": "O112", "which": "bonded to the added Ti", "place": "4.1 Å into the amorphous InGa₃Zn₂O₈ from interface 1", "bonds_angstrom": {"Ga8": 1.871, "Ga20": 1.892, "Ti261": 2.125}, "bond_angles_degrees": [108, 124, 126], "iao_charge": -0.81, "O 1s shift, eV": {"HSE06": -0.01, "r²SCAN": -0.04, "PBEsol": -0.06}, "parts_of_PBEsol's_shift_eV": {"initial_state": -0.09, "final_state": 0.03}, "change_eV": {"HSE06": -0.68, "r²SCAN": -0.68, "PBEsol": -0.67}, "parts_of_PBEsol's_change_eV": {"initial_state": -0.75, "final_state": 0.08}}], "near_atoms_angstrom": {"O212": [0.68, -0.84, 0.35], "H262": [1.24, 0.45, -0.3], "Ti261": [-1.24, -0.45, 0.3], "O112": [-0.75, 0.63, -1.47], "O237": [-0.33, 0.91, 1.8], "O218": [1.66, 1.33, -0.51], "Ga20": [-0.2, 2.36, -0.96], "O113": [-1.25, -1.51, 1.91], "Ga2": [2.05, -1.84, -0.22], "Ga15": [1.31, 1.86, 1.6], "O227": [-2.73, 0.55, 0.33], "O196": [-1.89, -2.04, -0.51], "Hf144": [0.66, -0.78, 2.64], "O195": [2.38, 0.33, 2.01], "O82": [0.35, 3.26, 0.76], "In23": [-0.52, -3.28, 0.92], "O249": [2.75, -1.09, -1.78], "Ga5": [3.09, 0.92, -1.79], "Zn51": [-3.6, -2.8, 0.55]}, "PBEsol's initial-state changes of the near atoms' lines, with no hole, eV": {"O212 1s": -0.17, "O112 1s": -0.75, "O237 1s": 0.11, "O218 1s": 0.87, "Ga20 2p": 0.18, "O113 1s": 0.5, "Ga2 2p": 0.16, "Ga15 2p": 0.41, "O227 1s": 0.42, "O196 1s": 0.16, "Hf144 4f": 0.39, "O195 1s": -0.05, "O82 1s": 0.5, "In23 3d": 0.29, "O249 1s": 0.15, "Ga5 2p": 0.28, "Zn51 2p": 0.16}}], "agreement_of_the_functionals_on_the_changes": {"margin": 0.1, "all methods": {"on_each_atom's_sign": {"agree": 2, "disagree": 0}, "on_each_pair's_order": {"agree": 1, "disagree": 0}}, "r²SCAN against HSE06": {"on_each_atom's_sign": {"agree": 2, "disagree": 0}, "on_each_pair's_order": {"agree": 1, "disagree": 0}, "mean_difference": 0.0, "mean_absolute_difference_as_percent_of_the_mean_size": 0.0, "mean_absolute_difference_in_changes_between_atoms_as_percent_of_their_mean_size": 0.0}, "PBEsol against HSE06": {"on_each_atom's_sign": {"agree": 2, "disagree": 0}, "on_each_pair's_order": {"agree": 1, "disagree": 0}, "mean_difference": -0.06, "mean_absolute_difference_as_percent_of_the_mean_size": 6.9, "mean_absolute_difference_in_changes_between_atoms_as_percent_of_their_mean_size": 6.9}}, "median minutes for one hole on 32 CPUs, with each functional starting from the last one's orbitals": {"PBEsol": 9.9, "r²SCAN": 10.2, "HSE06": 96.5}, "run_times": ["single points of the ground state in VASP, in PBEsol, then r²SCAN, then HSE06, 2 runs (260 to 261 atoms): 8,220 to 9,254 s each on 32 vCPUs (AMD EPYC, Intel Xeon).", "single points with a core hole in VASP, in PBEsol, then r²SCAN, then HSE06, 11 runs (260 to 261 atoms): 5,097 to 9,858 s each on 32 vCPUs (AMD EPYC).", "single points with a core hole in VASP, in PBEsol, then r²SCAN (261 atoms): 3,533 s on 32 vCPUs (AMD EPYC).", "single points with a core hole and no empty bands in VASP, from PBEsol's ground state, in PBEsol, then r²SCAN (261 atoms): 1,516 s on 32 vCPUs (AMD EPYC)."]}